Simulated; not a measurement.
{"material": "amorphous La₀.₉Zr₀.₁O₁.₅₅ on GaAs", "family": "amorphous insulators on silicon, germanium and other cubic channels", "design": {"channel": "GaAs", "host": "La", "guest": "Zr", "share": 0.1, "nitrogen": 0}, "what": "one cell of amorphous La₀.₉Zr₀.₁O₁.₅₅", "formula": "La32Zr4O56", "method": "Quenched from the melt with the learned potential PET-MAD, which also gave the vibrations, and relaxed with its cell in r²SCAN (our DFT code). The gap with vibrations is from one snapshot, so its difference from the gap at rest is noisy. A gap is at Γ. It passes over one filled level for every 20 anions, and up to as many empty ones that are spread over fewer than ten atoms. The optical permittivity is from r²SCAN in VASP.", "check_against_measurements": {"summary": "This method failed its check, against internal photoemission from one group on 12 channels and photoemission from seven groups on silicon. Between channels, a change in the insulator's conduction edge over the channel's valence edge was 0.68 eV off (root mean square), where 0.5 was allowed and predicting no change gives 0.70. A change of insulator was 0.69 eV off for electrons, against 0.64, and 0.87 for holes, against 0.92. Without silica, both were about twice as far off as predicting no change. Against internal photoemission, the conduction edges of insulators other than silica lay 0.5 eV too low on silicon, on average, and 0.5 eV too high on germanium. Barriers for holes were 0.7 eV too high on average, and Al₂O₃'s and HfO₂'s on silicon 0.9 to 2.3 eV too high. Nine of the alloy channels weren't compared, SiGe among them. The channel's gap, which the barrier for electrons subtracts, is unchecked, as are the density, the permittivity and the bonds.", "properties": {}}, "caveats": ["By our own rule, a cell is partly crystallised if its cations' strongest Bragg peak is over half a perfect crystal's. Glassy ones have 0.15 to 0.4 of it, and some lie between.", "The hybrid's gaps of these glasses can miss those of real films by about 2 eV either way. Silica's is 9.9 eV against a measured 8.9 (Afanas'ev and Stesmans, 2000)."], "quench_ps": 13.8, "partly_crystallised": true, "density_g_cm3": 6.389, "optical_permittivity_zz": 4.45, "gap_ev": {"r2scan": 4.103, "hse06": 5.111, "dielectric_dependent_pbe0": 5.634, "dielectric_dependent_pbe0_with_vibrations": 5.394}, "cations": {"La": {"anions_around": 6.844, "median_bond_angstrom": 2.487}, "Zr": {"anions_around": 6.0, "median_bond_angstrom": 2.127}}, "largest_force_left_ev_angstrom": 0.028, "structure_from_learned_potential": {"lattice_angstrom": [[11.45, 0.0, 0.0], [0.0, 11.45, 0.0], [0.0, 0.0, 11.45]], "sites_fractional": [["O", 0.3281, 0.9218, 0.4102], ["La", 0.6184, 0.5794, 0.3233], ["O", 0.1058, 0.9527, 0.2257], ["O", 0.6865, 0.3249, 0.3592], ["La", 0.1611, 0.3026, 0.8047], ["Zr", 0.4995, 0.8408, 0.4183], ["O", 0.3502, 0.2407, 0.8573], ["O", 0.964, 0.1735, 0.8221], ["La", 0.1291, 0.8513, 0.7432], ["Zr", 0.477, 0.8034, 0.1252], ["La", 0.3074, 0.0403, 0.909], ["La", 0.6734, 0.0598, 0.6594], ["O", 0.8358, 0.13, 0.5255], ["O", 0.0875, 0.5555, 0.4563], ["La", 0.3642, 0.5844, 0.5875], ["La", 0.6469, 0.0984, 0.3384], ["O", 0.7028, 0.1731, 0.1531], ["La", 0.15, 0.7917, 0.413], ["O", 0.5665, 0.5133, 0.5271], ["O", 0.5366, 0.3841, 0.9288], ["O", 0.4971, 0.4493, 0.2039], ["O", 0.6912, 0.8439, 0.7091], ["La", 0.015, 0.1032, 0.632], ["O", 0.775, 0.4369, 0.0183], ["O", 0.762, 0.4233, 0.7049], ["La", 0.2863, 0.6052, 0.8864], ["La", 0.3118, 0.5469, 0.2227], ["O", 0.2253, 0.3339, 0.2331], ["O", 0.349, 0.2839, 0.5815], ["Zr", 0.1095, 0.3366, 0.0993], ["O", 0.2436, 0.4471, 0.0206], ["La", 0.1346, 0.8078, 0.0857], ["La", 0.5017, 0.3003, 0.7465], ["O", 0.1104, 0.9453, 0.9378], ["La", 0.3171, 0.0459, 0.2419], ["O", 0.631, 0.7029, 0.1421], ["O", 0.0292, 0.9306, 0.4927], ["La", 0.1609, 0.349, 0.4508], ["O", 0.139, 0.6643, 0.2417], ["O", 0.8156, 0.9697, 0.3271], ["O", 0.0184, 0.3866, 0.9298], ["O", 0.4256, 0.1148, 0.0686], ["La", 0.8325, 0.8284, 0.8619], ["La", 0.8045, 0.3329, 0.5227], ["O", 0.9412, 0.3903, 0.374], ["O", 0.3015, 0.8138, 0.8451], ["O", 0.6691, 0.1762, 0.8307], ["O", 0.07, 0.6711, 0.8483], ["O", 0.8089, 0.5693, 0.2563], ["La", 0.3507, 0.0814, 0.5601], ["O", 0.4017, 0.6524, 0.054], ["La", 0.9345, 0.5684, 0.9845], ["La", 0.99, 0.0748, 0.334], ["O", 0.145, 0.1476, 0.4528], ["O", 0.8058, 0.9696, 0.0015], ["O", 0.439, 0.1553, 0.3585], ["O", 0.4392, 0.7101, 0.2981], ["O", 0.0362, 0.3373, 0.6262], ["O", 0.8681, 0.6616, 0.6098], ["La", 0.9829, 0.0817, 0.9988], ["La", 0.4836, 0.3391, 0.4245], ["O", 0.9299, 0.9258, 0.7149], ["O", 0.9416, 0.7392, 0.3586], ["La", 0.6018, 0.5621, 0.9874], ["La", 0.8426, 0.8405, 0.5166], ["La", 0.8177, 0.3156, 0.8583], ["La", 0.4039, 0.3124, 0.0573], ["O", 0.3207, 0.8923, 0.1075], ["La", 0.04, 0.5612, 0.6533], ["O", 0.1697, 0.1941, 0.0026], ["O", 0.9333, 0.756, 0.0635], ["O", 0.4679, 0.0368, 0.7386], ["La", 0.6249, 0.0673, 0.0057], ["O", 0.1867, 0.7138, 0.6039], ["O", 0.5668, 0.9858, 0.4981], ["La", 0.7996, 0.8029, 0.2094], ["O", 0.5451, 0.874, 0.9742], ["O", 0.0079, 0.4756, 0.1566], ["O", 0.6664, 0.7619, 0.4067], ["O", 0.9809, 0.2184, 0.1611], ["O", 0.4566, 0.7627, 0.5714], ["La", 0.8121, 0.3476, 0.1992], ["O", 0.2029, 0.0546, 0.7138], ["O", 0.757, 0.6386, 0.8732], ["La", 0.4909, 0.8302, 0.7714], ["O", 0.6047, 0.2321, 0.5759], ["O", 0.2337, 0.4869, 0.7285], ["Zr", 0.9821, 0.5668, 0.3132], ["O", 0.4829, 0.6116, 0.7862], ["O", 0.534, 0.9333, 0.246], ["La", 0.6816, 0.6096, 0.672], ["O", 0.329, 0.4822, 0.4174]]}, "structure_after_r2scan": {"lattice_angstrom": [[10.818, -0.113, -0.085], [-0.113, 12.121, 0.279], [-0.085, 0.279, 11.318]], "sites_fractional": [["O", 0.3225, 0.932, 0.3923], ["La", 0.6159, 0.5828, 0.3493], ["O", 0.0947, 0.971, 0.2012], ["O", 0.689, 0.2888, 0.3522], ["La", 0.1387, 0.3085, 0.8223], ["Zr", 0.4929, 0.8428, 0.3819], ["O", 0.3419, 0.2387, 0.8353], ["O", 0.9587, 0.1807, 0.8417], ["La", 0.0929, 0.8415, 0.7479], ["Zr", 0.4832, 0.8134, 0.0915], ["La", 0.3227, 0.0231, 0.883], ["La", 0.6636, 0.0487, 0.6978], ["O", 0.8249, 0.1263, 0.5316], ["O", 0.125, 0.5489, 0.4612], ["La", 0.335, 0.5567, 0.5664], ["La", 0.656, 0.0934, 0.3851], ["O", 0.7947, 0.2016, 0.081], ["La", 0.1635, 0.7871, 0.4339], ["O", 0.6102, 0.4665, 0.5381], ["O", 0.5561, 0.4071, 0.8825], ["O", 0.5226, 0.4576, 0.1804], ["O", 0.658, 0.7966, 0.7106], ["La", 0.0027, 0.0991, 0.6582], ["O", 0.7735, 0.4429, 0.0403], ["O", 0.8232, 0.4363, 0.7192], ["La", 0.2787, 0.6103, 0.866], ["La", 0.309, 0.5596, 0.2054], ["O", 0.2736, 0.3446, 0.2463], ["O", 0.3382, 0.3184, 0.5444], ["Zr", 0.1286, 0.3365, 0.1249], ["O", 0.257, 0.4465, 0.0168], ["La", 0.1358, 0.8207, 0.0793], ["La", 0.4907, 0.3092, 0.7116], ["O", 0.099, 0.9556, 0.9301], ["La", 0.3161, 0.0583, 0.2135], ["O", 0.6519, 0.7379, 0.0878], ["O", 0.0306, 0.9152, 0.5254], ["La", 0.1301, 0.3335, 0.4429], ["O", 0.1479, 0.6841, 0.2473], ["O", 0.8127, 0.9669, 0.3413], ["O", 0.0111, 0.373, 0.9758], ["O", 0.4439, 0.136, 0.0683], ["La", 0.7681, 0.8243, 0.9006], ["La", 0.7915, 0.3305, 0.544], ["O", 0.9179, 0.4314, 0.4123], ["O", 0.2899, 0.8166, 0.8367], ["O", 0.6464, 0.1729, 0.8431], ["O", 0.0661, 0.6537, 0.8519], ["O", 0.8125, 0.5797, 0.2465], ["La", 0.342, 0.0857, 0.5435], ["O", 0.3978, 0.6696, 0.0352], ["La", 0.9402, 0.57, 0.0025], ["La", 0.0001, 0.0532, 0.3568], ["O", 0.1446, 0.1432, 0.473], ["O", 0.8156, 0.9578, 0.049], ["O", 0.4401, 0.1461, 0.355], ["O", 0.4523, 0.726, 0.2569], ["O", 0.0275, 0.3059, 0.6219], ["O", 0.8618, 0.6698, 0.6198], ["La", 0.9844, 0.0859, 0.0266], ["La", 0.4705, 0.3348, 0.375], ["O", 0.8683, 0.9395, 0.7338], ["O", 0.9495, 0.7378, 0.3744], ["La", 0.6039, 0.5569, 0.0165], ["La", 0.8156, 0.8392, 0.5369], ["La", 0.7951, 0.3138, 0.8949], ["La", 0.4163, 0.3162, 0.0222], ["O", 0.3293, 0.9137, 0.0812], ["La", 0.016, 0.549, 0.6536], ["O", 0.1849, 0.2011, 0.042], ["O", 0.9334, 0.751, 0.0602], ["O", 0.4523, 0.0137, 0.7173], ["La", 0.6406, 0.0672, 0.0438], ["O", 0.1814, 0.7089, 0.6262], ["O", 0.5749, 0.9477, 0.507], ["La", 0.8071, 0.8109, 0.2168], ["O", 0.5593, 0.9098, 0.9452], ["O", 0.0465, 0.4813, 0.1906], ["O", 0.6648, 0.7578, 0.3956], ["O", 0.0192, 0.2437, 0.2466], ["O", 0.4097, 0.7376, 0.5034], ["La", 0.8302, 0.3544, 0.2157], ["O", 0.1987, 0.028, 0.704], ["O", 0.7613, 0.6318, 0.8885], ["La", 0.4508, 0.8155, 0.6921], ["O", 0.5824, 0.1981, 0.5769], ["O", 0.2098, 0.4748, 0.7315], ["Zr", 0.9885, 0.5823, 0.3241], ["O", 0.4528, 0.6173, 0.7375], ["O", 0.5481, 0.9375, 0.2227], ["La", 0.6804, 0.5893, 0.7012], ["O", 0.4022, 0.5205, 0.3828]]}, "run_times": ["r²SCAN and HSE06 on the channel's crystal in our DFT code (8 atoms): 46 s on 16 vCPUs (Intel Xeon).", "melt, quench and vibrations of the glass with PET-MAD, 6 runs (92 atoms): 1,346 to 2,226 s each on 4 vCPUs (AMD EPYC).", "r²SCAN relaxation of the glass in our DFT code, 6 runs (92 atoms): 296 to 988 s each on 16 vCPUs (AMD EPYC, Intel Xeon).", "levels of the glass in our DFT code, once with HSE06 and twice with dielectric-dependent PBE0, 6 runs (92 atoms): 270 to 587 s each on 16 vCPUs (AMD EPYC, Intel Xeon).", "melt and quench of the insulator on the channel with PET-MAD, 10 runs (220 atoms): 519 to 2,746 s each on 16 vCPUs (AMD EPYC, Intel Xeon).", "r²SCAN relaxation of the stack in our DFT code, 10 runs (220 atoms): 257 to 1,021 s each on 16 vCPUs (AMD EPYC, Intel Xeon)."]}